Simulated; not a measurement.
{"formula": "ZnSe", "space_group": "F-43m", "property": "point defect", "of": {"defect": "interstitial Se"}, "method": {"name": "HSE06 supercell at one k-point, with the atoms relaxed from where r²SCAN left them after a search in PBEsol, and corrected for its size, with r²SCAN's changes of energy in a larger supercell of 128 atoms", "program": "VASP 6.6.1, with our DFT code for the band gap and the permittivities, and pydefect 0.10.1 for the correction", "known_error": "This sort of defect wasn't checked systematically, but donors' levels deeper than 0.1 eV were 0.3 eV from measured ones on average, and anion vacancies' 0.5 eV; those tests had no larger supercell and no relaxation in the hybrid."}, "notes": ["Each charge's spin was chosen in PBEsol, at a k-point that splits degenerate levels, so a higher one may be the true one. Only the nearest neighbours are listed, so longer bonds may be left out.", "The remaining notes are on the crystal's structure and ground state.", "The gap in r²SCAN is typically 20 to 30% too narrow, by our tests."], "caution": "Some of these results are doubtful; see the notes after them.", "structure": {"cell": {"a": 5.666}, "sites": [["Zn", "4a", 0, 0, 0], ["Se", "4c", 0.25, 0.25, 0.25]], "relaxed_in": "r²SCAN", "starting_structure": "a measured one from the Crystallography Open Database"}, "values": {"host_band_gap_eV": 2.42, "stable_charges": [1, 0], "transition_levels": [{"charges": "+1/0", "above_valence_band_eV": 0.49, "below_conduction_band_eV": 1.92}], "capture_of_a_carrier": {"charge_before": 1, "captures": "electron", "zero_phonon_line_eV": 1.92, "relaxation_energy_eV": 0.31, "mean_phonon_energy_meV": 24, "huang_rhys_factor": 13.2, "classical_barrier_to_nonradiative_capture_eV": 2.05, "emission_peak_if_radiative_eV": 1.61, "emission_width_at_300_K_eV": 0.31}}, "ground_state": {"method": "r²SCAN", "program": "our DFT code", "energy_above_hull_meV_per_atom": 0, "magnetic_order": "none"}, "notes_on_the_results": {"notes": ["Charges from +2 to −2 were calculated, in a supercell of 54 atoms whose images lie 12.0 Å apart. There, at one mean-value k-point, away from Γ, VASP relaxed 19 defect structures with PBEsol, and then, with r²SCAN, the best at each charge that the defect held. A relaxation stops, often at its first step in the second functional, once it is predicted to gain under 4 meV more in the first or 8 meV in the second, and that gain is counted. One that runs out of steps may have up to 50 meV left. The size correction (after Kumagai and Oba) uses a static permittivity of 9.5.", "VASP then relaxed the perfect cell and five of the defect's structures in HSE06, on the same lattice. The perfect cell's atoms hardly moved. The valence-band top is the perfect cell's highest level, moved by r²SCAN's step from its k-point to the true top, and the gap of 2.4 eV is HSE06's by our DFT code.", "With r²SCAN, VASP also relaxed the states that are stable or nearly so in a larger supercell, of 128 atoms whose images lie 16.0 Å apart, and corrected them likewise. That changed their energies by +0.13 eV at +2, +0.16 eV at +1 and +0.15 eV at 0. HSE06 wasn't run in that cell, and its energies at those charges are given the same changes.", "As the Fermi level rises through the gap, the defect's charge goes from +1 to 0. (+1/0) lies 0.49 eV above the valence-band top and 1.92 eV below the conduction-band bottom. No negative state was found to be stable in the gap.", "Counting from the valence-band top, the study from r²SCAN's energies, in the same gap, has (+1/0) at 0.48 eV.", "At a charge of 0, it has 3 Zn at 2.32 to 2.71 Å and 1 Se at 2.42 Å, and one Se atom has moved 1.1 Å away from it. At a charge of +1, with one unpaired electron and 75% of the atoms' spin on two Se, it has 1 Se at 2.33 Å and 2 Zn at 2.39 to 2.79 Å, and one Se atom has moved 1.1 Å away from it.", "At a charge of +2 it can rearrange, but the best such structure that was found misses being stable by 0.11 eV where it comes nearest: it has 3 Se at 2.47 to 2.52 Å and 3 Zn at 2.68 to 2.76 Å.", "The defect's own relaxation in HSE06 gained 0.03 eV at +2, 0.02 eV at +1, 0.02 eV at 0, 0.02 eV at −1 and 0.01 eV at −2.", "At a charge of +1 the defect can capture an electron from the conduction-band bottom, which frees 1.92 eV. The atoms then move, by 2.8 amu^½ Å in mass-weighted distance, and give 0.31 eV to phonons, so the emission peaks at 1.61 eV. Of that relaxation, 0.11 eV is the correction for the cell's size, mostly for the ions' polarisation beyond it. The motion and its forces are only those within the cell. By the forces that set off that motion, the phonons' mean energy is 24 meV, and so the Huang–Rhys factor is 13. That makes the band 0.20 eV wide at half its height in the cold, and 0.31 eV at 300 K. The two states' parabolas cross 2.1 eV up, which is the classical barrier to capture without light. Any error in HSE06's gap passes into these energies. Stiff modes rule the phonons' mean energy, so the Huang–Rhys factor is a lower bound. In our one test, HSE06 put the emission of C in GaN 0.6 eV too low.", "HSE06 often makes so wide a gap too narrow, by a few tenths of an eV or, in the widest, by over 2 eV, so levels may lie further from one edge or both than is given, and one just inside the true gap may be missed."]}, "run_times": {"this_property": ["Our DFT code, r²SCAN single point (2 atoms, 6×6×6 k-mesh): 4 s on 4 vCPUs (Intel Xeon).", "Our DFT code, HSE06 single point (2 atoms, 6×6×6 k-mesh): 4 s on 16 vCPUs (Intel Xeon).", "Our DFT code, r²SCAN single point with band energies (2 atoms, 7×7×7 k-mesh, bands at 4 k-points): 4 s on 4 vCPUs (Intel Xeon).", "Our DFT code, r²SCAN DFPT Γ-point phonons, permittivity and Born charges with their ground state (2 atoms, 7×7×7 k-mesh, 10×10×10 k-mesh for the density and further k-points of its own for the field's response): 21 s on 4 vCPUs (Intel Xeon).", "pydefect, finite-size charge corrections, 24 runs: 1 to 3 s each on 4 vCPUs, summing to 51 s.", "Its runs, timed or not, include those on the perfect crystal, and the semilocal search for the defect's structures."]}}